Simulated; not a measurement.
{"formula": "CsPrS2", "space_group": "P6_3/mmc", "property": "effective masses", "method": {"name": "r²SCAN+rVV10 without spin–orbit coupling or phonons, as the bare bands' conductivity masses, averaged over each edge's carriers at 300 K", "program": "Our DFT code and BoltzTraP2 26.3.1", "known_error": "We have no test with 4f electrons in the core, and in our tests against HSE06 with spin–orbit coupling, r²SCAN's mean masses were 8% off for the electrons of 12 semiconductors and 13% off for the holes of nine, which were mostly too light."}, "notes": ["A carrier's mass is the harmonic mean over directions.", "The distance to the next band is the least at one k-point, among the states within 0.1 eV of the edge.", "Real 4f levels, which are left out, can lie within the gap, and then take the place of a band edge.", "Spin–orbit coupling splits a degenerate valence top, and can make the holes' density-of-states mass lighter.", "The remaining notes are on the crystal's structure and ground state.", "Pr is calculated as trivalent, with its 4f electrons held in the core, so their moment and levels are left out. Its PAW file is pslibrary's, regenerated with an added f projector that was set by agreement with VASP.", "The gap in r²SCAN+rVV10 is usually too narrow, but the 4f levels that are left out, above all Pr's and Tb's, can really lie inside a wide gap, and make the real one narrower still."], "structure": {"cell": {"a": 4.24, "c": 16.103}, "sites": [["Cs", "2c", "1/3", "2/3", 0.25], ["Pr", "2a", 0, 0, 0], ["S", "4f", "1/3", "2/3", 0.5953]], "relaxed_in": "r²SCAN+rVV10", "starting_structure": "a calculated one from the Materials Project"}, "values": {"electron_mass_mₑ": 0.54, "electron_masses_by_direction_mₑ": {"in the ab plane": 0.51, "along c": 0.62}, "electron_density_of_states_mass_mₑ": 1.3, "effective_density_of_conduction_states_at_300_K_per_cm3": 3.5e+19, "conduction_bottom_at": "M", "distance_to_the_next_conduction_band_eV": 0.24, "hole_mass_mₑ": 1.6, "hole_masses_by_direction_mₑ": {"in the ab plane": 1.2, "along c": 6.2}, "hole_density_of_states_mass_mₑ": 4.4, "effective_density_of_valence_states_at_300_K_per_cm3": 2.3e+20, "valence_top_at": "Γ", "distance_to_the_next_valence_band_eV": 0.0}, "ground_state": {"method": "r²SCAN+rVV10", "program": "our DFT code", "energy_above_hull_meV_per_atom": 0, "magnetic_order_without_4f_moments": "none"}, "notes_on_the_results": {"notes": ["Two bands meet at the valence top."]}, "run_times": {"this_property": ["Our DFT code, r²SCAN+rVV10 single point with band energies (8 atoms, 54 k-points, bands at 28 k-points): 11 s on 4 vCPUs (AMD EPYC).", "Our DFT code, r²SCAN+rVV10 single point with band energies, 5 runs (8 atoms, 54 k-points): from 9 s (bands at 192 k-points) to 14 s (bands at 320 k-points) on 16 vCPUs (AMD EPYC), summing to 54 s.", "BoltzTraP2, band interpolation and Boltzmann transport (8 atoms, 8 bands, 397 irreducible k-points): 30 s on 4 vCPUs (AMD EPYC).", "Together these used 17 vCPU-minutes."]}}